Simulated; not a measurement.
{"formula": "CdSe", "space_group": "F-43m", "property": "lattice thermal conductivity", "of": {"temperature_K": 300}, "method": {"name": "the phonons' Boltzmann equation with three-phonon, four-phonon and isotope scattering, and wave-like tunnelling between branches, on forces from r²SCAN+rVV10", "program": "The DFT code, phono3py 4.13 and FourPhonon 1.3, with our own scripts for the force constants", "known_error": "In our test of r²SCAN near 300 K on 44 crystals that are bonded in three dimensions, it lay typically 13% above single crystals' measured values and 50% above polycrystals', and one in ten was off by a factor of 2."}, "notes": ["The conductivity is a mean over directions, for the perfect lattice as it is at 0 K, whether or not that survives to this temperature.", "The force constants were fitted to the forces in 76 randomly displaced supercells, with Born charges found by perturbation theory with r²SCAN.", "The strongest bonds set the cubic forces' share, which says little of a loosely held atom.", "The carriers' medians are weighted by the heat that each mode carries, and that of the free path needn't be the product of the other two. These medians follow whichever modes still carry the heat, so more scattering can raise them.", "Branches are counted from the lowest at each wavevector.", "The phonons' mesh has 9,261 wavevectors, and a listed mode's share of the heat is that of all its equivalent wavevectors together. The modes nearest Γ also stand for the longer waves that the mesh misses, so their shares, and those of the lowest frequencies, depend on the mesh. The four-phonon rates are sampled at random, so the lifetime and share of a mode that is scattered mostly that way can be far off.", "Tunnelling between branches is in the conductivity, and is left out of the shares of the heat and of the medians. Tunnelling isn't calculated again for any figure in grains, with one isotope or without four-phonon scattering.", "The grains' walls are taken to scatter every phonon.", "Wavevectors q are in the reciprocal axes of the conventional cell."], "caution": "The crystal's structure or ground state is in some doubt; see the notes after the results.", "structure": {"cell": {"a": 6.102}, "sites": [["Cd", "4a", 0, 0, 0], ["Se", "4c", 0.25, 0.25, 0.25]], "relaxed_in": "r²SCAN+rVV10", "starting_structure": "a calculated one from the Materials Project"}, "values": {"conductivity_W_per_m_K": 7.1, "isotopically_pure_conductivity_W_per_m_K": 7.3, "conductivity_in_100_nm_grains_W_per_m_K": 3.3, "lattice_thermal_diffusivity_mm2_per_s": 5.0, "isochoric_heat_capacity_MJ_per_m3_K": 1.41, "heat_carriers": {"median_free_path_nm": 150, "median_speed_km_per_s": 1.8, "median_lifetime_ps": 78, "percent_of_heat_capacity_that_carries_half_the_heat": 0.81}, "frequency_below_which_heat_is_carried_cm-1": {"50%": 30, "90%": 61}, "percent_of_heat_by_frequency_cm-1": {"0 to 20": 29, "20 to 40": 43, "40 to 60": 18, "60 to 80": 3, "80 to 100": 2, "100 to 120": 5, "over 120": 1}, "percent_of_heat_by_branch": {"1": 24, "2": 32, "3": 43, "4": 0, "5": 0, "6": 0}, "modes_that_carry_the_most_heat": [{"branch": 3, "at": "q = (1/7, 1/21, 1/21)", "equivalent_wavevectors": 24, "frequency_cm-1": 31, "speed_km_per_s": 3.6, "lifetime_ps": 140, "percent_of_heat": 6.3}, {"branch": 3, "at": "q = (1/21, 1/21, 1/21)", "equivalent_wavevectors": 8, "frequency_cm-1": 18, "speed_km_per_s": 4.0, "lifetime_ps": 220, "percent_of_heat": 5.8}, {"branch": 3, "at": "q = (2/21, 2/21, 0)", "equivalent_wavevectors": 12, "frequency_cm-1": 27, "speed_km_per_s": 3.6, "lifetime_ps": 220, "percent_of_heat": 5.2}, {"branch": 3, "at": "q = (2/21, 0, 0)", "equivalent_wavevectors": 6, "frequency_cm-1": 18, "speed_km_per_s": 3.4, "lifetime_ps": 300, "percent_of_heat": 4.0}, {"branch": 2, "at": "q = (1/21, 1/21, 1/21)", "equivalent_wavevectors": 8, "frequency_cm-1": 6, "speed_km_per_s": 1.4, "lifetime_ps": 700, "percent_of_heat": 2.3}, {"branch": 1, "at": "q = (1/21, 1/21, 1/21)", "equivalent_wavevectors": 8, "frequency_cm-1": 6, "speed_km_per_s": 1.4, "lifetime_ps": 700, "percent_of_heat": 2.3}, {"branch": 2, "at": "q = (2/21, 0, 0)", "equivalent_wavevectors": 6, "frequency_cm-1": 10, "speed_km_per_s": 1.8, "lifetime_ps": 540, "percent_of_heat": 2.1}, {"branch": 1, "at": "q = (2/21, 0, 0)", "equivalent_wavevectors": 6, "frequency_cm-1": 10, "speed_km_per_s": 1.8, "lifetime_ps": 540, "percent_of_heat": 2.1}], "heat_capacity_weighted_anharmonic_linewidth_percent_of_frequency": 2.6, "cubic_forces_at_classical_thermal_displacements_percent_of_harmonic": 25, "four_phonon_percent_of_heat_carrying_phonons_scattering": 42, "tunnelling_percent_of_conductivity": 2}, "measured": ["Measured on CdSe (wurtzite, P63mc): thermal conductivity 6.2 W/(m K) (single crystal).", "Measured on CdSe (P63mc): thermal conductivity 9 W/(m K) (300 K, approximate).", "Measured on CdSe (P63mc): thermal conductivity 4.53 W/(m K) (295 K)."], "ground_state": {"method": "r²SCAN+rVV10", "program": "dft", "energy_above_hull_meV_per_atom": 0, "magnetic_order": "none"}, "notes_on_the_results": {"notes": ["The conductivity would be 105% higher without four-phonon scattering, and 1% lower in the relaxation-time approximation. The rise without four-phonon scattering is more than those collisions' share suggests, partly since it rests on modes with little other scattering, which are sampled coarsely.", "Our own correction for the longest sound waves, which phono3py's mesh samples poorly, gives 10% of the conductivity.", "A separate calculation of its harmonic spectrum, by frozen waves, found no imaginary mode at its own wavevectors.", "The remaining notes are on the crystal's structure and ground state.", "At its size, the gap in r²SCAN+rVV10 is typically 20 to 40% too narrow, by our tests, and can be under half the real one."]}, "run_times": {"this_property": ["Drawing of randomly displaced supercells: 1 s on 4 vCPUs (AMD EPYC).", "r²SCAN+rVV10 single point, 70 runs: from 21 s (16 atoms, 12 k-points) to 4.4 min (30 atoms, 24 k-points) on 4 vCPUs, summing to 84 min.", "r²SCAN+rVV10 single point, 2 runs (30 atoms, 3×3×3 k-mesh): 4 s each on one H100 GPU.", "r²SCAN+rVV10 single point, 8 runs: from 13 s (24 atoms, 12 k-points) to 52 s (28 atoms, 12 k-points) on 16 vCPUs, summing to 3.4 min.", "r²SCAN DFPT permittivity and Born charges with their ground state (2 atoms, 7×7×7 k-mesh, 10×10×10 k-mesh for the field's response in a reduced basis): 47 s on 4 vCPUs (AMD EPYC).", "phono3py and FourPhonon, phonon Boltzmann transport with three-phonon scattering and randomly sampled four-phonon processes, after a fit of force constants to given forces (2 atoms, 9,261 three-phonon q-points): 1.9 min on 16 vCPUs (AMD EPYC).", "Together these used 7.0 vCPU-hours and 9 s of an H100."]}}